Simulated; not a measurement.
{"material": "amorphous Ga₀.₉Y₀.₁O₁.₂₉N₀.₁₄ on GaN", "family": "amorphous insulators on GaN and silicon carbide", "design": {"channel": "GaN", "host": "Ga", "guest": "Y", "share": 0.1, "nitrogen": 0.1}, "what": "one cell of amorphous Ga₀.₉Y₀.₁O₁.₂₉N₀.₁₄", "formula": "Ga44Y5N7O63", "method": "Quenched from the melt with the learned potential PET-MAD, which also gave the vibrations, and relaxed with its cell in r²SCAN (our DFT code). The gap with vibrations is from one snapshot, so its difference from the gap at rest is noisy. A gap is at Γ. It passes over one filled level for every 20 anions, and up to as many empty ones that are spread over fewer than ten atoms. The optical permittivity is from r²SCAN in VASP.", "check_against_measurements": {"summary": "Barriers for holes were compared with 18 photoemission values from three groups, mostly of simple oxides on GaN. A change of insulator within one group's values was 0.63 eV off, against 1.03 eV for predicting no change, but among the metal oxides alone it was hardly better than predicting no change. Barriers for electrons failed the same check (1.6 eV off, no better than no change), and oxynitrides, the interface's own dipole and the other properties are unchecked.", "properties": {"barrier for holes": {"bar": "missed, with an error in a change of 0.63 eV, where 0.5 was allowed and predicting no change gives 1.03", "least_change_taken_as_resolved": "0.65 eV"}}, "failed": {"barrier for electrons": "an error in a change of 1.63 eV, against a bar of 0.50 and 1.60 for predicting no change"}}, "known_limit": "Against 12 measured cases on GaN and SiC, ten of this method's conduction edges were within about 0.8 eV, as often high as low. MgO's was about 3 eV too low, and that of an oxide of Al and Ti 1.5 eV too high. So a change in the barrier for electrons between insulators was no better than predicting none.", "caveats": ["By our own rule, a cell is partly crystallised if its cations' strongest Bragg peak is over half a perfect crystal's. Glassy ones have 0.15 to 0.4 of it, and some lie between.", "The hybrid's gaps of these glasses can miss those of real films by about 2 eV either way. Silica's is 9.9 eV against a measured 8.9 (Afanas'ev and Stesmans, 2000), and MgO's barriers on GaN are 2.3 eV for holes and 0.1 for electrons, against a measured 1.2 and 2.8 (Supardan and colleagues, 2019)."], "quench_ps": 15.0, "partly_crystallised": false, "density_g_cm3": 5.096, "optical_permittivity_zz": 3.65, "gap_ev": {"r2scan": 2.662, "hse06": 3.683, "dielectric_dependent_pbe0": 4.626, "dielectric_dependent_pbe0_with_vibrations": 4.388}, "cations": {"Ga": {"anions_around": 4.364, "median_bond_angstrom": 1.889}, "Y": {"anions_around": 6.8, "median_bond_angstrom": 2.335}}, "largest_force_left_ev_angstrom": 0.025, "structure_from_learned_potential": {"lattice_angstrom": [[11.466, 0.0, 0.0], [0.0, 11.466, 0.0], [0.0, 0.0, 11.466]], "sites_fractional": [["O", 0.2859, 0.901, 0.0306], ["Ga", 0.2829, 0.8528, 0.1824], ["O", 0.0873, 0.8619, 0.477], ["O", 0.6426, 0.6648, 0.3129], ["Ga", 0.6094, 0.4458, 0.1343], ["O", 0.7612, 0.7869, 0.5834], ["Ga", 0.4803, 0.3173, 0.339], ["Y", 0.1489, 0.904, 0.8733], ["O", 0.5687, 0.9301, 0.6791], ["Ga", 0.8328, 0.4128, 0.5713], ["O", 0.9393, 0.644, 0.1448], ["O", 0.3374, 0.9589, 0.817], ["N", 0.6849, 0.9354, 0.2389], ["Y", 0.8495, 0.7439, 0.7594], ["O", 0.4514, 0.3282, 0.5052], ["O", 0.0716, 0.6472, 0.3378], ["O", 0.9891, 0.12, 0.8621], ["O", 0.9904, 0.4296, 0.5402], ["Ga", 0.406, 0.9902, 0.9621], ["Ga", 0.0267, 0.3913, 0.0914], ["O", 0.5542, 0.0474, 0.9051], ["O", 0.4186, 0.0726, 0.5503], ["O", 0.58, 0.1927, 0.3427], ["O", 0.698, 0.5074, 0.5561], ["O", 0.4255, 0.3588, 0.9249], ["Ga", 0.0881, 0.3802, 0.8328], ["Ga", 0.2241, 0.3168, 0.3437], ["O", 0.8401, 0.5706, 0.4024], ["Ga", 0.0671, 0.0263, 0.4772], ["Ga", 0.4506, 0.6993, 0.0294], ["O", 0.7778, 0.2774, 0.4983], ["Ga", 0.3165, 0.2422, 0.8872], ["O", 0.317, 0.8583, 0.5786], ["Ga", 0.8204, 0.1321, 0.5715], ["Ga", 0.521, 0.934, 0.2619], ["O", 0.8242, 0.05, 0.9972], ["O", 0.5464, 0.8573, 0.4317], ["Ga", 0.177, 0.7786, 0.5885], ["O", 0.5693, 0.2397, 0.7232], ["Ga", 0.7383, 0.7794, 0.2468], ["O", 0.3405, 0.1419, 0.0083], ["O", 0.1992, 0.3381, 0.9397], ["O", 0.2007, 0.6202, 0.5447], ["Ga", 0.6537, 0.8973, 0.5407], ["O", 0.1194, 0.525, 0.7666], ["Ga", 0.0778, 0.2855, 0.534], ["O", 0.2598, 0.6792, 0.1696], ["Ga", 0.3893, 0.8328, 0.4408], ["N", 0.3445, 0.2141, 0.294], ["Ga", 0.738, 0.2617, 0.7738], ["Ga", 0.8158, 0.6333, 0.0404], ["O", 0.4912, 0.3293, 0.1567], ["O", 0.1121, 0.8372, 0.1881], ["O", 0.1046, 0.285, 0.7063], ["N", 0.8681, 0.8156, 0.348], ["Ga", 0.5871, 0.8255, 0.8049], ["Ga", 0.9476, 0.5525, 0.2831], ["O", 0.96, 0.8904, 0.8046], ["O", 0.8243, 0.1549, 0.279], ["O", 0.337, 0.1945, 0.7359], ["O", 0.9915, 0.0209, 0.3274], ["O", 0.3667, 0.6735, 0.3882], ["Ga", 0.1001, 0.6797, 0.1047], ["Ga", 0.2259, 0.6118, 0.314], ["O", 0.2173, 0.3672, 0.5009], ["N", 0.4924, 0.5641, 0.1185], ["O", 0.7674, 0.277, 0.9318], ["Ga", 0.1963, 0.6433, 0.8538], ["Y", 0.3623, 0.496, 0.5169], ["O", 0.6966, 0.4067, 0.2779], ["Ga", 0.3119, 0.0092, 0.6659], ["Ga", 0.8543, 0.0039, 0.8408], ["Ga", 0.8636, 0.7166, 0.4813], ["N", 0.7645, 0.1041, 0.728], ["O", 0.8462, 0.371, 0.7263], ["O", 0.7411, 0.4867, 0.0496], ["Y", 0.3216, 0.4654, 0.0657], ["O", 0.4614, 0.7888, 0.1804], ["O", 0.0752, 0.2593, 0.36], ["Ga", 0.9815, 0.1787, 0.2604], ["Ga", 0.8111, 0.991, 0.3319], ["O", 0.1769, 0.7614, 0.746], ["Ga", 0.4367, 0.2186, 0.6122], ["Ga", 0.4245, 0.1763, 0.1463], ["O", 0.2041, 0.1027, 0.4876], ["O", 0.7329, 0.7585, 0.0851], ["O", 0.7339, 0.8798, 0.8542], ["Ga", 0.0562, 0.1317, 0.7177], ["O", 0.0057, 0.2214, 0.1053], ["N", 0.3534, 0.9379, 0.3164], ["O", 0.3336, 0.6158, 0.9354], ["O", 0.7488, 0.0183, 0.4833], ["O", 0.1016, 0.7273, 0.954], ["O", 0.9514, 0.4074, 0.229], ["O", 0.9582, 0.6692, 0.6077], ["O", 0.8529, 0.5993, 0.887], ["Ga", 0.0698, 0.5522, 0.6098], ["Ga", 0.4864, 0.6399, 0.2666], ["Ga", 0.029, 0.8265, 0.3214], ["Ga", 0.7214, 0.2573, 0.3424], ["O", 0.643, 0.6871, 0.756], ["O", 0.9639, 0.3817, 0.9391], ["O", 0.4646, 0.4936, 0.6849], ["O", 0.5064, 0.4908, 0.3718], ["N", 0.9832, 0.1389, 0.5675], ["O", 0.1522, 0.0063, 0.7006], ["O", 0.1322, 0.5113, 0.0823], ["Ga", 0.332, 0.0823, 0.3969], ["Ga", 0.6043, 0.0685, 0.7591], ["O", 0.2738, 0.4607, 0.285], ["O", 0.6553, 0.4441, 0.8095], ["Ga", 0.5077, 0.3833, 0.7991], ["Ga", 0.6174, 0.5509, 0.6888], ["Ga", 0.8059, 0.4406, 0.9], ["Ga", 0.6752, 0.5255, 0.3895], ["Y", 0.6688, 0.9473, 0.0375], ["Ga", 0.9013, 0.1928, 0.9827], ["O", 0.5107, 0.8225, 0.9455], ["O", 0.4961, 0.032, 0.1255]]}, "structure_after_r2scan": {"lattice_angstrom": [[11.627, -0.117, -0.226], [-0.117, 11.52, -0.042], [-0.226, -0.042, 11.241]], "sites_fractional": [["O", 0.2886, 0.9017, 0.0263], ["Ga", 0.2788, 0.8523, 0.1795], ["O", 0.0833, 0.8605, 0.4776], ["O", 0.6425, 0.6671, 0.3183], ["Ga", 0.6051, 0.4477, 0.1323], ["O", 0.7674, 0.7881, 0.5802], ["Ga", 0.4822, 0.3186, 0.3391], ["Y", 0.1495, 0.9043, 0.8717], ["O", 0.5731, 0.9223, 0.6739], ["Ga", 0.8359, 0.4109, 0.573], ["O", 0.939, 0.6406, 0.1405], ["O", 0.3308, 0.9674, 0.8102], ["N", 0.6817, 0.9335, 0.2389], ["Y", 0.8529, 0.7433, 0.7609], ["O", 0.452, 0.3304, 0.504], ["O", 0.0725, 0.6507, 0.3353], ["O", 0.9828, 0.123, 0.8651], ["O", 0.9901, 0.4296, 0.5401], ["Ga", 0.4057, 0.9952, 0.9569], ["Ga", 0.027, 0.3925, 0.1003], ["O", 0.5547, 0.0454, 0.9006], ["O", 0.424, 0.0739, 0.5489], ["O", 0.5792, 0.1947, 0.3372], ["O", 0.7057, 0.5051, 0.557], ["O", 0.423, 0.3648, 0.9203], ["Ga", 0.0859, 0.3832, 0.839], ["Ga", 0.2281, 0.3146, 0.3501], ["O", 0.8409, 0.5743, 0.3999], ["Ga", 0.0669, 0.0244, 0.4854], ["Ga", 0.4541, 0.6999, 0.0278], ["O", 0.7783, 0.2758, 0.4981], ["Ga", 0.3139, 0.2469, 0.8812], ["O", 0.3147, 0.8618, 0.5764], ["Ga", 0.8219, 0.1325, 0.5718], ["Ga", 0.5196, 0.9313, 0.2595], ["O", 0.8237, 0.0493, 0.0018], ["O", 0.5452, 0.858, 0.4286], ["Ga", 0.1797, 0.7768, 0.5839], ["O", 0.568, 0.2372, 0.7253], ["Ga", 0.7336, 0.7789, 0.2462], ["O", 0.3422, 0.1445, 0.0014], ["O", 0.2019, 0.3386, 0.9431], ["O", 0.2007, 0.6181, 0.5417], ["Ga", 0.659, 0.8946, 0.5377], ["O", 0.1185, 0.5249, 0.7684], ["Ga", 0.0769, 0.2899, 0.5381], ["O", 0.2555, 0.6826, 0.1748], ["Ga", 0.3906, 0.8341, 0.4422], ["N", 0.3426, 0.2134, 0.2949], ["Ga", 0.7359, 0.2603, 0.7737], ["Ga", 0.8096, 0.6339, 0.0389], ["O", 0.4845, 0.3318, 0.1568], ["O", 0.1093, 0.84, 0.1829], ["O", 0.1023, 0.2854, 0.713], ["N", 0.8694, 0.8167, 0.3428], ["Ga", 0.5923, 0.8183, 0.801], ["Ga", 0.9462, 0.5551, 0.2841], ["O", 0.9584, 0.893, 0.8095], ["O", 0.8245, 0.1553, 0.2796], ["O", 0.3316, 0.1983, 0.7272], ["O", 0.991, 0.0204, 0.3277], ["O", 0.3699, 0.6735, 0.3932], ["Ga", 0.0968, 0.6777, 0.1049], ["Ga", 0.2242, 0.6129, 0.3194], ["O", 0.2209, 0.3627, 0.5105], ["N", 0.4931, 0.5651, 0.1178], ["O", 0.7698, 0.2761, 0.9356], ["Ga", 0.1949, 0.6461, 0.8549], ["Y", 0.3641, 0.4966, 0.5156], ["O", 0.6947, 0.4064, 0.2773], ["Ga", 0.2992, 0.0198, 0.6556], ["Ga", 0.8527, 0.0029, 0.843], ["Ga", 0.8676, 0.7202, 0.4793], ["N", 0.7614, 0.1037, 0.7271], ["O", 0.847, 0.3681, 0.7297], ["O", 0.7358, 0.4876, 0.0495], ["Y", 0.3202, 0.4662, 0.0665], ["O", 0.4625, 0.7863, 0.1797], ["O", 0.0816, 0.2543, 0.3649], ["Ga", 0.9804, 0.1766, 0.265], ["Ga", 0.8128, 0.9894, 0.33], ["O", 0.177, 0.762, 0.744], ["Ga", 0.437, 0.22, 0.6106], ["Ga", 0.4228, 0.1759, 0.1471], ["O", 0.2127, 0.0851, 0.4956], ["O", 0.7287, 0.7567, 0.0822], ["O", 0.7365, 0.8774, 0.8551], ["Ga", 0.0509, 0.1333, 0.7229], ["O", 0.0069, 0.2233, 0.1108], ["N", 0.3545, 0.9367, 0.3134], ["O", 0.3302, 0.6178, 0.9388], ["O", 0.7522, 0.0156, 0.4816], ["O", 0.0999, 0.7259, 0.9519], ["O", 0.9517, 0.4081, 0.2361], ["O", 0.9606, 0.6693, 0.6093], ["O", 0.851, 0.5974, 0.8864], ["Ga", 0.0702, 0.5553, 0.6091], ["Ga", 0.4865, 0.64, 0.2704], ["Ga", 0.027, 0.8303, 0.3154], ["Ga", 0.7214, 0.2564, 0.3378], ["O", 0.6501, 0.6841, 0.7501], ["O", 0.9654, 0.3849, 0.9437], ["O", 0.4709, 0.4937, 0.6845], ["O", 0.5096, 0.4932, 0.3738], ["N", 0.983, 0.1408, 0.5656], ["O", 0.1418, 0.0084, 0.6997], ["O", 0.1336, 0.5103, 0.0884], ["Ga", 0.3334, 0.0794, 0.3949], ["Ga", 0.6033, 0.0635, 0.7528], ["O", 0.274, 0.4624, 0.2972], ["O", 0.6596, 0.4385, 0.8097], ["Ga", 0.5113, 0.3816, 0.7997], ["Ga", 0.624, 0.545, 0.6875], ["Ga", 0.8089, 0.4384, 0.9038], ["Ga", 0.6773, 0.5264, 0.3896], ["Y", 0.6679, 0.9477, 0.0353], ["Ga", 0.8998, 0.192, 0.9866], ["O", 0.5125, 0.8182, 0.9378], ["O", 0.494, 0.0332, 0.1231]]}, "run_times": ["r²SCAN and HSE06 on the channel's crystal in our DFT code (4 atoms): 11 s on 16 vCPUs (Intel Xeon).", "melt, quench and vibrations of the glass with PET-MAD, 6 runs (119 atoms): 2,063 to 3,114 s each on 4 vCPUs (AMD EPYC).", "r²SCAN relaxation of the glass in our DFT code, 6 runs (119 atoms): 244 to 648 s each on 16 vCPUs (Intel Xeon).", "levels of the glass in our DFT code, once with HSE06 and twice with dielectric-dependent PBE0, 6 runs (119 atoms): 579 to 1,473 s each on 16 vCPUs (Intel Xeon).", "melt and quench of the insulator on the channel with PET-MAD, 10 runs (303 atoms): 1,064 to 2,178 s each on 16 vCPUs (AMD EPYC).", "r²SCAN relaxation of the stack in our DFT code, 10 runs (393 atoms): 365 to 1,041 s each on 16 vCPUs (Intel Xeon)."]}